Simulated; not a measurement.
{"formula": "C12H20N12Na2NiO18", "space_group": "P-1", "property": "magnetic ground state among collinear orders", "method": {"name": "r²SCAN+rVV10", "program": "dft", "known_error": "On insulators without a U in our tests, it told rightly whether a magnet has a net moment or is an antiferromagnet in 124 of 135, missed measured ordered moments by 0.4 μB on average, and gave an order to 9 of 22 that really have none. Its competing phases and elements may have used any of our builds. Put on one zero, their energies agreed within 0.13 meV per atom in nine of ten, but about one magnetic run in fifty ended in another state."}, "notes": ["The gap in r²SCAN+rVV10 is typically 20 to 30% too narrow, by our tests."], "values": {"magnetic_order": "none", "kind_of_order_is_decided_in_this_method": true, "net_moment_μB_per_formula_unit": 0.0}, "structure": {"cell": {"a": 6.524, "b": 10.262, "c": 10.309, "alpha": 61.71, "beta": 82.42, "gamma": 72.71}, "sites": [["Na", "2i", 0.2372, 0.4718, 0.5978], ["Ni", "1a", 0, 0, 0], ["C", "2i", 0.0512, 0.6715, 0.8033], ["C", "2i", 0.1061, 0.0825, 0.1978], ["C", "2i", 0.1017, 0.7121, 0.0087], ["C", "2i", 0.3221, 0.9352, 0.6095], ["C", "2i", 0.4722, 0.2684, 0.1882], ["C", "2i", 0.4846, 0.6935, 0.6043], ["O", "2i", 0.0025, 0.3264, 0.6055], ["O", "2i", 0.0847, 0.5886, 0.7438], ["O", "2i", 0.1838, 0.6596, 0.1312], ["O", "2i", 0.2173, 0.9482, 0.2624], ["O", "2i", 0.2073, 0.0695, 0.5438], ["O", "2i", 0.2716, 0.0042, 0.9207], ["O", "2i", 0.3961, 0.3272, 0.0616], ["O", "2i", 0.4211, 0.2515, 0.8221], ["O", "2i", 0.4858, 0.3891, 0.4556], ["N", "2i", 0.0147, 0.1396, 0.0642], ["N", "2i", 0.0665, 0.1782, 0.2622], ["N", "2i", 0.1296, 0.6209, 0.9406], ["N", "2i", 0.361, 0.8415, 0.5426], ["N", "2i", 0.4066, 0.878, 0.7443], ["N", "2i", 0.4309, 0.3569, 0.2607], ["H", "2i", 0.0663, 0.7003, 0.2992], ["H", "2i", 0.0643, 0.2303, 0.6003], ["H", "2i", 0.1244, 0.135, 0.3682], ["H", "2i", 0.2276, 0.5091, 0.9903], ["H", "2i", 0.314, 0.1007, 0.8869], ["H", "2i", 0.3, 0.8841, 0.4379], ["H", "2i", 0.3223, 0.9629, 0.8461], ["H", "2i", 0.3378, 0.4698, 0.2103], ["H", "2i", 0.435, 0.2695, 0.905], ["H", "2i", 0.4343, 0.8007, 0.1937]], "relaxed_in": "r²SCAN+rVV10", "starting_structure": "a measured one from the Crystallography Open Database"}, "ground_state": {"method": "r²SCAN+rVV10", "program": "dft", "energy_above_hull_meV_per_atom": 21}, "notes_on_the_results": {"notes": ["Its volume ends 7% smaller than in the measured structure from which it began. The calculation leaves out thermal and zero-point expansion.", "This is the lowest state found from 14 collinear starts. With the two compared states relaxed and with the full k-points, this state lies 119 meV per Ni below parallel spins."]}}